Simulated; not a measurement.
{"material": "amorphous Fe₄₀Ni₃₉Hf₁₁B₁₀", "nominal_atomic_percent": {"B": 10.0, "Fe": 40.0, "Hf": 11.0, "Ni": 39.0}, "how_its_cells_were_made": "The learned potential PET-OMat-S 1.0 cooled 4 melts of about 100 atoms (starting temperature 4000 to 4300 K) at 110 to 120 K/ps, with its pressure corrected to DFT's, to 45% of their starting temperature, and then to 300 K in a few ps. VASP, in r²SCAN at one k-point, with collinear spin from a ferromagnetic start, then relaxed each glass's atoms and volume at 0 K. So fast a quench leaves more disorder than a real glass has, and the composition may really crystallise or unmix.", "cell": "Number 2 of 4. One cell's values scatter about the glass's.", "atoms_in_the_cell": {"B": 10, "Fe": 40, "Hf": 11, "Ni": 39}, "structure": {"method": "A learned potential's quench, relaxed in r²SCAN by VASP.", "cubic_cell_side_angstrom": 10.569, "positions_angstrom": {"B": [[2.31, 7.9, 0.95], [8.34, 6.03, 9.28], [9.47, 7.21, 1.99], [5.5, 4.05, 9.31], [7.05, 3.77, 10.08], [1.64, 3.06, 4.57], [3.09, 7.47, 7.81], [7.84, 4.81, 5.88], [0.26, 9.27, 8.01], [0.01, 4.39, 8.06]], "Fe": [[3.73, 2.07, 4.18], [6.83, 4.99, 7.7], [6.88, 5.51, 4.06], [9.13, 3.27, 6.6], [10.27, 2.3, 4.27], [0.14, 8.06, 0.6], [4.85, 4.37, 0.73], [0.97, 6.44, 7.65], [5.25, 7.14, 7.6], [9.0, 9.36, 1.92], [0.34, 2.3, 8.49], [0.39, 5.57, 1.45], [2.96, 4.71, 4.59], [3.97, 5.65, 9.13], [0.25, 3.58, 10.48], [9.88, 10.17, 4.0], [4.62, 6.58, 3.36], [4.41, 9.19, 6.91], [7.19, 9.18, 6.36], [5.66, 0.34, 5.66], [4.31, 6.73, 0.88], [1.96, 9.91, 0.3], [9.49, 5.65, 5.01], [5.79, 8.01, 4.93], [6.71, 2.54, 8.15], [3.99, 9.02, 1.3], [9.17, 5.79, 7.4], [7.18, 9.89, 3.91], [3.81, 2.69, 9.34], [8.81, 3.83, 8.89], [4.64, 4.05, 7.46], [3.43, 7.5, 5.44], [8.18, 1.05, 5.41], [0.7, 4.32, 6.09], [0.11, 0.84, 1.76], [1.26, 9.43, 2.41], [3.95, 8.39, 9.54], [5.16, 5.61, 5.62], [8.22, 7.23, 0.43], [8.07, 7.63, 3.63]], "Hf": [[1.93, 2.94, 2.22], [6.19, 10.29, 8.79], [6.36, 0.05, 1.35], [7.05, 3.31, 2.08], [8.63, 1.65, 10.5], [4.04, 9.69, 3.8], [2.63, 2.67, 6.69], [2.57, 0.1, 8.46], [6.1, 3.1, 5.49], [0.24, 0.58, 6.39], [9.8, 8.16, 6.01]], "Ni": [[8.84, 9.74, 7.85], [2.95, 0.59, 2.0], [4.87, 4.13, 3.25], [0.01, 10.56, 9.54], [1.57, 0.9, 4.01], [6.1, 8.28, 10.52], [4.15, 0.51, 10.49], [1.9, 4.31, 8.55], [7.43, 6.8, 6.08], [9.76, 3.23, 2.06], [2.6, 4.1, 0.16], [2.83, 5.34, 2.17], [1.82, 8.75, 6.88], [1.49, 9.1, 4.69], [6.52, 5.93, 1.77], [8.5, 4.75, 0.46], [10.56, 7.59, 3.49], [1.79, 1.71, 10.42], [1.29, 6.57, 5.17], [1.56, 8.28, 9.18], [0.68, 4.7, 3.63], [8.69, 1.38, 7.95], [3.01, 5.64, 6.83], [7.44, 7.68, 8.45], [4.68, 1.41, 7.42], [10.32, 5.72, 9.66], [5.98, 1.39, 3.54], [6.4, 5.83, 9.92], [8.9, 5.47, 2.72], [8.28, 9.52, 10.19], [8.38, 3.55, 4.28], [9.74, 7.84, 8.89], [8.43, 1.24, 2.84], [2.45, 7.49, 3.07], [2.01, 6.34, 10.42], [4.55, 2.2, 1.75], [5.94, 2.15, 10.41], [6.08, 8.26, 2.4], [2.98, 0.23, 5.89]]}}, "density": {"method": "The volume that VASP's r²SCAN gave after the learned potential's quench.", "known_error": "Against 31 measured amorphous metals it was 3% high on average, and its root-mean-square error in a change was 9%.", "g_per_cm3": 9.28}}